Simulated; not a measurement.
{"formula": "YZr2F11", "space_group": "Ibam", "property": "surface energy and band edges", "of": {"face": "(1 0 0)", "termination": "F (out of ZrF), with 2 F at 0.77 Å, Zr (out of ZrF) at 1.82 Å and 2 F at 2.09 Å beneath it as cut"}, "method": {"name": "r²SCAN on a slab, with HSE06 for the band edges that are marked so", "program": "dft", "known_error": "In our tests on ten faces, ionisation energies were on average 0.4 eV off in HSE06 and 0.8 in r²SCAN, and up to 1.1 and 1.7 too low (MgO), and seven faces' affinities 0.3 and 0.4 eV off on average, and up to 0.9 and 1.2; the surface energy is untested."}, "notes": ["The band edges are the crystal's own, and leave out the face's states in the gap.", "The cut isn't flat, but goes round some atoms.", "The cut breaks 7.6 Y–F (2.29 Å) and 3.8 Zr–F (2.09 Å) bonds per nm², for the two new faces together.", "The slab is bare and stoichiometric. A learned potential (PET-OMat) chose its cut and starting positions, from which r²SCAN relaxed it, with its middle held. A reconstruction may have been missed.", "The remaining notes are on the crystal's structure and ground state.", "The gap of a halide in r²SCAN is typically 25 to 35% too narrow, by our tests."], "caution": "Some of these results are doubtful; see the notes after them.", "values": {"surface_energy_J_per_m2": 0.61, "ionisation_energy_eV": 11.23, "electron_affinity_eV": 4.6, "ionisation_energy_hse06_eV": 12.46, "electron_affinity_hse06_eV": 4.26, "gap_at_face_eV": 5.74, "filled_surface_states_above_valence_top_eV": 0.89, "tensile_surface_stress_averaged_over_directions_N_per_m": -0.7, "outer_atoms_move_out_from_slab_middle_A": {"F": 0.33}}, "structure": {"cell": {"a": 7.747, "b": 9.923, "c": 10.594}, "sites": [["Y", "4a", 0, 0, 0.25], ["Zr", "8j", 0.1369, 0.3184, 0], ["F", "4d", 0.5, 0, 0], ["F", "8j", 0.1286, 0.7174, 0], ["F", "16k", 0.101, 0.1804, 0.14], ["F", "16k", 0.2286, 0.0752, 0.3671]], "relaxed_in": "r²SCAN", "starting_structure": "a calculated one from the Alexandria database", "slab": {"atoms": 140, "thickness_A": 19.4, "surface_cell": {"a": 9.92, "b": 10.59, "gamma": 90.0}}}, "ground_state": {"method": "r²SCAN", "program": "dft", "energy_above_hull_meV_per_atom": 9, "magnetic_order": "none"}, "notes_on_the_results": {"notes": ["Relaxing moves F atoms by up to 1.3 Å, so the values are of a face that has rearranged, and may no longer end as it was cut.", "The gap is wider than any in our tests, so the band edges may be off by more than in those."]}, "run_times": {"this_property": ["The learned potential PET-OMat, first guess at the structure, which DFT may not use (28 atoms): 13 s on 4 vCPUs (AMD EPYC).", "The learned potential PET-OMat, screening and relaxations of candidate slabs, 5 runs: from 2.3 min (at most 128 atoms, 1 face) to 16 min (at most 128 atoms, 13 faces) on 16 vCPUs, summing to 37 min.", "r²SCAN relaxation in a fixed cell, 7 runs (4 k-points, cell with vacuum): from 50 s (84 atoms, 6 steps) to 4.8 min (168 atoms, 10 steps) on 16 vCPUs (Intel Xeon), summing to 15 min.", "r²SCAN single point, 16 runs: from 10 s (28 atoms, 42 k-points) to 12 min (84 atoms, 49 k-points, cell with vacuum) on 16 vCPUs, summing to 26 min.", "r²SCAN single point, 2 runs (28 atoms, 36 k-points): 31 to 35 s each on 4 vCPUs (Intel Xeon).", "r²SCAN single point with band energies, 3 runs (6 k-points, cell with vacuum): from 1.7 min (140 atoms, bands at 17 k-points) to 7.6 min (168 atoms, bands at 12 k-points) on 16 vCPUs, summing to 13 min.", "r²SCAN single point with band energies, 2 runs (28 atoms, bands at 1 k-point): 18 s (16 k-points) and 21 s (3×3×3 k-mesh) on 4 vCPUs (Intel Xeon).", "HSE06 single point with band energies (28 atoms, 16 k-points, bands at 3 k-points): 16 s on 16 vCPUs (AMD EPYC).", "HSE06 single point, 2 runs (84 atoms, cell with vacuum): 84 s (2 k-points) and 4.1 min (4 k-points) on 16 vCPUs (Intel Xeon).", "Together these used 26 vCPU-hours.", "These runs were for 6 cuts of its faces together."]}}